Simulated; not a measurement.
{"formula": "TiCl2", "space_group": "P-3m1", "property": "a structure, formation energy and energy above competing phases from up to four learned potentials", "method": {"name": "a look by learned potentials, starting from the crystal as relaxed in r²SCAN+U+rVV10 (U = 1.4 eV on Ti)", "program": "UPET 0.3.1; MACE 0.3.16; ASE 3.30", "run_in": "the learned potential PET-OMATPES", "as_run": ["Learned potentials relaxed the crystal again, with its symmetry kept, so the structure and all values here come from their relaxations and not from DFT's. They give no moments and no gap. This is PET-OMATPES's structure."], "in_general": "Up to four learned potentials, and not DFT, relax the crystal, its elements and its likeliest competing phases: PET-MAD 1.6 and PET-OMATPES, which learned r²SCAN, and PET-OMat and MACE-MPA-0, which learned PBE. The first that suits it gives the values. None has dispersion or tells magnetic orders apart. For nine in ten dense, nonmagnetic crystals, volume was within 1% of r²SCAN's, and energy above competing phases within 25 meV per atom. ASE relaxes each structure, and our own scripts compare their energies. A gas is taken as a solid, with a fixed correction to r²SCAN's gas in the potentials that learned that functional."}, "notes": ["potential | learned from | space group | volume (Å³ per atom) | formation energy (eV per atom) | height above the lowest mixture (meV per atom) | height above the formula's lowest other listed structure (meV per atom)", "Fixed settings of the potentials' relaxations of a crystal and its competing phases, unless a run says otherwise: BFGS moves the atoms and the cell together, in steps of up to 0.15 Å, until the forces are under 0.003 eV/Å or ten energies in a row lie within 0.04 meV per atom. It stops after 300 steps, or fewer in a cell of over 20 atoms, and has then settled only if its energy moved by under 2 meV per atom in the last fifth of those steps."], "caution": "Some of these results are doubtful; see the notes after them.", "values": {"volume_in_a_learned_potential_at_its_own_relaxed_structure_in_Å³_per_atom": 22.84, "formation_energy_in_a_learned_potential_at_its_own_relaxed_structures_in_eV_per_atom": -1.741, "energy_above_competing_phases_in_a_learned_potential_at_its_own_relaxed_structures_in_meV_per_atom": 57}, "structure": {"cell": {"a": 3.705, "c": 5.792}, "sites": [["Ti", "1a", 0, 0, 0], ["Cl", "2d", "1/3", "2/3", 0.2416]], "relaxed_in": "r²SCAN+U+rVV10 (U = 1.4 eV on Ti)", "starting_structure": "a calculated one from the Materials Project"}, "notes_on_the_results": {"notes": ["Learned potentials relaxed the crystal again, with its symmetry kept, so the structure and all values here come from their relaxations and not from DFT's. They give no moments and no gap. This is PET-OMATPES's structure.", "Relaxed TiCl₂: space group P-3m1, 3 atoms in the primitive cell, 22.84 Å³ per atom, 2.88 g/cm³", "{\"group\": \"P-3m1\", \"cell\": {\"a\": 3.571, \"c\": 6.203}, \"sites\": [[\"Ti\", \"1a\", 0, 0, 0], [\"Cl\", \"2d\", \"1/3\", \"2/3\", 0.2353]]}", "Neighbours: Ti has 6 Cl at 2.53 Å [TiCl₆ octahedron]. Cl has 3 Ti at 2.53 Å. The shortest Ti–Ti distance is 3.57 Å.", "The strongest bonds, judged by their lengths, form layers, and the shortest contact between those is Cl–Cl at 3.88 Å.", "PET-OMATPES | r²SCAN | P-3m1 | 22.84 | −1.741 | 39 | 57", "MACE-MPA-0 | PBE | P-3m1 | 22.22 | −1.454 | 14 | 73", "Each potential's energies are on its own scale. It relaxed the elements too, and the listed phases that were likeliest to compete: 4 compounds of other formulas and 2 other structures of this formula. In PET-OMATPES the energy above these competing phases is 57 meV per atom, which is the height above the lowest other listed structure.", "PET-MAD is left out, since it learned from calculations without spin. PET-OMat gave no structure, since the crystal's parts lie further apart than it can feel. Given the above, the following numbers count as no result, and can be far off. PET-MAD gave a volume of 20.12 Å³ per atom, a formation energy of −1.675 eV per atom, a height of 79 meV per atom above the lowest mixture and a height of 107 meV per atom above the formula's lowest other listed structure. PET-OMat, which ended with a gap too wide for it to feel across, gave a volume of 22.16 Å³ per atom, a formation energy of −1.412 eV per atom, a height of 66 meV per atom above the lowest mixture and a height of 102 meV per atom above the formula's lowest other listed structure.", "In PET-OMATPES, PET-MAD and PET-OMat, the lowest mixture is 85% Ti₇Cl₁₆ (from the Materials Project, space group Pnnm) and 15% TiCl (structure by analogy, space group R-3m), by atoms. In MACE-MPA-0, it is 70% Ti₇Cl₁₆ (from the Materials Project, space group Pnnm) and 30% Ti₂Cl₃ (from Alexandria, space group C2/m), by atoms. In PET-OMATPES and PET-MAD, the formula's lowest other listed structure is TiCl₂ (from OQMD, space group Pnma). In MACE-MPA-0 and PET-OMat, it is TiCl₂ (structure by analogy, space group R3m).", "PET-OMATPES learned plain r²SCAN, with no Hubbard U and no fitted references, so its energies aren't on the scale of a ground state in r²SCAN+U+rVV10. This crystal's bonds form no network in three dimensions. If its parts are held together only weakly, the volume can be far off, since the energy then changes little with the gaps between them and no potential has dispersion.", "Relaxing the crystal took 15 steps in PET-OMATPES (from PET-MAD's result) and 23 steps in MACE-MPA-0."], "on_the_method": {"caveats": ["PET-OMATPES learned plain r²SCAN, with no Hubbard U and no fitted references, so its energies aren't on the scale of a ground state in r²SCAN+U+rVV10. This crystal's bonds form no network in three dimensions. If its parts are held together only weakly, the volume can be far off, since the energy then changes little with the gaps between them and no potential has dispersion."]}}, "run_times": {"this_calculation": ["The learned potentials MACE-MPA-0, PET-MAD, PET-OMat and PET-OMATPES, relaxation in each, 11 runs: from 16 s (3 atoms) to 47 s (46 atoms) on 4 vCPUs, summing to 5.4 min."]}}